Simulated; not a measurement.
{"subject": "a clean grain boundary", "material": "Ru (hcp)", "boundary": "(10-15)[1-210] symmetric tilt boundary", "method": "Plane-wave PAW DFT in our DFT code, at 0 K, without vibrations or spin–orbit coupling. The cell is a periodic bicrystal of 60 atoms, with two equivalent boundaries about 12 Å apart. r²SCAN relaxed its atoms (to 0.01 eV/Å, from a shaken start in place of the program's test for saddles) and its third vector, with the other two held at r²SCAN's bulk lattice. The boundary's energy is the bicrystal's excess over the perfect crystal, on the same k-points in the plane. The work of separation is the energy to part one boundary into two faces in the same repeat, so it has no plastic work and no larger reconstruction. The faces are as the cut leaves them, and may keep part of the boundary. r²SCAN relaxed the faces on a coarser mesh, and their energy is on the bicrystal's. The values in PBEsol and RPBE are single points on r²SCAN's structures, scaled evenly to each method's own bulk volume. The bicrystal's mesh has 102 k-points, a Gaussian smearing of 0.15 eV is extrapolated to none, and the smooth cutoff's middle is 450 eV in r²SCAN, 450 eV in PBEsol and 450 eV in RPBE. The search for lower electronic states was on for these energies.", "search": "Potentials only proposed the structures. 1,035 trials, many with annealing, varied the grains' slide and the boundary's number of atoms, in repeats of up to 2 coincidence cells. Most ran on the learned potential NEP89, and the learned potential PET-MAD ranked the best. The first two searches, which were independent, ended on the same energy. r²SCAN relaxed 3 candidates, and this is the lowest that ended soundly, or the simplest within 0.003 J/m² plus 0.7% of it. The cut is the weakest that the potential found among 47 flat and wavy ones, with the two weakest compared in r²SCAN.", "lab_check": "This sort missed its lab check, of clean boundaries in metals. The median of three of our higher-energy boundaries stood for a polycrystal. The energies were measured hot, and ours are at 0 K. Works of separation are unchecked.", "our_tests": "These are of samples from all our crystals. Of 62 boundaries searched again, about three times as long and from other seeds, 4 fell by 3 to 5% in energy and no other by over 1%. In 30, grains 1.7 times as thick changed the energy by 1.3% on average (at most 6.5%), and the excess volume by 0.03 Å (10% of its mean). Relaxing 13 again, with no symmetry and the program's own tolerances and test for saddles, left 12 within 0.5%, while one grain of the other transformed. On six, VASP's r²SCAN was within 3% of our DFT code's in the work of separation, and in the energy within 4%, or 0.003 J/m² for a twin of 0.02.", "geometry": {"relation": "The upper grain is the lower one turned by 180° about the boundary's normal.", "disorientation_deg": 40, "lower_grain's_directions": {"x": "[1-210]", "y": "[50-5-2]"}, "r²SCAN_lattice_constants_A": [2.704, 2.704, 4.262], "in_series": ["symmetric tilt about [1-210], at 40° (the tilt angle, which is 0° on (0001))"]}, "boundary_energy_J_m2": {"r²SCAN": 1.834, "PBEsol": 1.95, "RPBE": 1.671}, "work_of_separation_J_m2": {"r²SCAN": 4.6, "PBEsol": 4.94, "RPBE": 3.8}, "agreement": "The methods agree on the sign of the boundary's energy, and span 15% of r²SCAN's value. The methods agree on the sign of the work of separation, and span 25% of r²SCAN's value.", "r²SCAN_form": {"about": "A bond joins atoms within 3.24 Å. An atom is disturbed if its nearest shells, of twelve or more atoms, lie, as a root mean square, over a tenth of the shortest bond from their places in either grain. A hole's radius is the distance from its middle to the nearest nucleus. Counts are for one boundary.", "excess_volume_A3_per_A2": 0.25, "repeat_in_coincidence_cells": 1, "repeat's_area_A2": 33.7, "the_boundary's_plane_is": "no mirror or glide plane", "disturbed_atoms_per_nm2": 35.6, "net_bonds_missing_per_nm2": 14.8, "bonds_cut_in_separation_per_nm2": 41.5, "shortest_distances_A": {"bicrystal": {"Ru–Ru": 2.38}, "bulk": {"Ru–Ru": 2.64}}, "roomiest_hole's_radius_A": {"bicrystal": 2.11, "bulk": 1.89}}, "r²SCAN_sites": {"about": "The 12 most disturbed of the boundary's unlike sites, and then the bulk's.", "columns": ["element", "height_over_the_boundary_A", "in_each_repeat", "bonds", "shortest_bond_A", "mean_bond_A", "voronoi_volume_A3", "bader_charge_e"], "rows": [["Ru", -0.45, 1, 11, 2.58, 2.71, 14.9, 0.01], ["Ru", 0.79, 1, 11, 2.61, 2.7, 14.6, -0.01], ["Ru", -0.33, 1, 11, 2.53, 2.66, 13.7, -0.03], ["Ru", -1.32, 1, 10, 2.38, 2.61, 13.6, -0.01], ["Ru", 0.7, 1, 11, 2.38, 2.72, 14.7, 0.0], ["Ru", -0.96, 1, 11, 2.64, 2.69, 14.6, -0.02], ["Ru", -1.84, 1, 11, 2.61, 2.66, 14.1, 0.0], ["Ru", 1.64, 1, 11, 2.55, 2.64, 13.6, -0.05], ["Ru", 1.7, 1, 11, 2.47, 2.6, 12.8, -0.02], ["Ru", 2.15, 1, 11, 2.62, 2.71, 14.9, 0.02], ["Ru", -1.87, 1, 13, 2.6, 2.76, 14.2, -0.01], ["Ru", 2.27, 1, 12, 2.65, 2.75, 14.8, -0.01], ["Ru", "bulk", null, 12, 2.64, 2.67, 13.5, 0.0]]}, "r²SCAN_other_forms": [{"repeat_in_coincidence_cells": 1, "boundary_energy_J_m2": 1.885, "excess_volume_A3_per_A2": 0.28}, {"repeat_in_coincidence_cells": 1, "boundary_energy_J_m2": 1.893, "excess_volume_A3_per_A2": 0.24}], "r²SCAN_structure": {"about": "The relaxed bicrystal, in Cartesian Å. One boundary lies at z = 12.26, and the other at about 0.", "cell": [[2.704, 0.0, 0.0], [-1.352, 12.461, 0.0], [0.0, 0.0, 24.53]], "atoms": ["Ru -0.68 11.29 0.70", "Ru 0.68 5.27 0.79", "Ru -0.68 7.34 1.64", "Ru 2.03 0.82 1.70", "Ru 0.68 3.01 2.15", "Ru 0.68 9.64 2.27", "Ru 2.03 5.19 3.02", "Ru -0.68 11.77 3.31", "Ru 0.68 7.44 3.88", "Ru 2.03 1.61 4.05", "Ru -0.68 9.60 4.63", "Ru 0.68 3.75 4.79", "Ru 0.68 11.83 5.51", "Ru 2.03 5.97 5.56", "Ru 0.68 1.53 6.32", "Ru 0.68 8.18 6.41", "Ru 2.03 3.78 7.05", "Ru -0.68 10.34 7.24", "Ru 0.68 5.98 7.82", "Ru 2.03 0.09 8.09", "Ru -0.68 8.16 8.74", "Ru 0.68 2.32 8.77", "Ru 0.68 10.34 9.47", "Ru 2.03 4.57 9.54", "Ru 0.68 0.13 10.40", "Ru 0.68 6.69 10.42", "Ru 2.03 2.43 10.95", "Ru -0.68 8.81 11.30", "Ru 0.68 4.45 11.82", "Ru 0.68 10.99 11.94", "Ru 2.03 1.17 12.96", "Ru 0.68 7.19 13.05", "Ru 2.03 5.12 13.91", "Ru -0.68 11.65 13.97", "Ru 0.68 9.45 14.41", "Ru 0.68 2.82 14.53", "Ru -0.68 7.27 15.28", "Ru 2.03 0.69 15.57", "Ru 0.68 5.02 16.14", "Ru -0.68 10.85 16.31", "Ru 2.03 2.86 16.90", "Ru 0.68 8.71 17.05", "Ru 0.68 0.63 17.77", "Ru -0.68 6.49 17.82", "Ru 0.68 10.93 18.59", "Ru 0.68 4.28 18.67", "Ru -0.68 8.68 19.31", "Ru 2.03 2.12 19.51", "Ru 0.68 6.48 20.09", "Ru -0.68 12.37 20.35", "Ru 2.03 4.30 21.00", "Ru 0.68 10.14 21.04", "Ru 0.68 2.12 21.74", "Ru -0.68 7.89 21.81", "Ru 0.68 12.33 22.66", "Ru 0.68 5.77 22.69", "Ru -0.68 10.03 23.21", "Ru 2.03 3.65 23.57", "Ru 0.68 8.02 24.08", "Ru 0.68 1.47 24.20"]}, "run_times": ["search for the boundary's low forms, on the learned potential NEP89 (in LAMMPS) and the learned potential PET-MAD, 2 runs: 280 to 286 s each on 16 vCPUs (AMD EPYC, Intel Xeon).", "r²SCAN relaxation of the bulk, in our DFT code (2 atoms): 21 s on 16 vCPUs (AMD EPYC).", "r²SCAN relaxation of one form of the boundary, with single points of it and of the perfect crystal, in our DFT code, 3 runs (60 to 66 atoms): 190 to 204 s each on 16 vCPUs (AMD EPYC).", "r²SCAN single points of the bicrystal and the perfect crystal, in our DFT code, 3 runs (60 to 66 atoms): 656 to 926 s each on 16 vCPUs (AMD EPYC).", "search for the weakest cut, on the learned potential PET-MAD (60 atoms): 55 s on 16 vCPUs (Intel Xeon).", "r²SCAN relaxation and single point of the cleaved cell, in our DFT code, 2 runs (60 atoms): 986 to 1,329 s each on 16 vCPUs (AMD EPYC).", "PBEsol relaxation of the bulk, in our DFT code (2 atoms): 17 s on 16 vCPUs (AMD EPYC).", "PBEsol single points of the bicrystal and the perfect crystal, in our DFT code (60 atoms): 289 s on 16 vCPUs (AMD EPYC).", "PBEsol single point of the cleaved cell, in our DFT code (60 atoms): 360 s on 16 vCPUs (AMD EPYC).", "RPBE relaxation of the bulk, in our DFT code (2 atoms): 17 s on 16 vCPUs (AMD EPYC).", "RPBE single points of the bicrystal and the perfect crystal, in our DFT code (60 atoms): 364 s on 16 vCPUs (AMD EPYC).", "RPBE single point of the cleaved cell, in our DFT code (60 atoms): 375 s on 16 vCPUs (AMD EPYC)."]}